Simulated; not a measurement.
{"formula": "CuInO2", "space_group": "P6_3/mmc", "property": "surface energy and band edges", "of": {"face": "(1 0 -1 0)", "termination": "CuO2, with 2 In at 0.95 Å beneath it as cut"}, "method": {"name": "r²SCAN on a slab, with HSE06 for the band edges that are marked so", "program": "dft", "known_error": "In our tests on ten faces, ionisation energies were on average 0.4 eV off in HSE06 and 0.8 in r²SCAN, and up to 1.1 and 1.7 too low (MgO), and seven faces' affinities 0.3 and 0.4 eV off on average, and up to 0.9 and 1.2; the surface energy is untested."}, "notes": ["The cut breaks 10.5 In–O (2.18 Å) bonds per nm², for the two new faces together.", "The slab is bare and stoichiometric. A learned potential (PET-OMat) chose its cut and starting positions, from which r²SCAN relaxed it, with its middle held. A reconstruction may have been missed.", "The remaining notes are on the crystal's structure and ground state.", "r²SCAN binds monovalent Cu in oxides too weakly against divalent Cu and the metal, by about 0.1 eV for each Cu atom in our test against measurement. So it makes Cu₂O unstable against CuO and Cu, though the real one is stable.", "r²SCAN puts Cu's and Ag's filled d levels too high, so such a compound's gap is typically 0.8 to 1.5 eV too narrow, and can close."], "structure": {"cell": {"a": 3.307, "c": 11.545}, "sites": [["Cu", "2c", "1/3", "2/3", 0.25], ["In", "2a", 0, 0, 0], ["O", "4f", "1/3", "2/3", 0.0916]], "relaxed_in": "r²SCAN", "starting_structure": "a calculated one from the Open Quantum Materials Database", "slab": {"atoms": 48, "thickness_A": 17.2, "surface_cell": {"a": 3.31, "b": 11.55, "gamma": 90.0}}}, "values": {"surface_energy_J_per_m2": 0.85, "ionisation_energy_eV": 5.16, "electron_affinity_eV": 4.5, "ionisation_energy_hse06_eV": 5.88, "electron_affinity_hse06_eV": 4.2, "gap_at_face_eV": 0.67, "tensile_surface_stress_averaged_over_directions_N_per_m": 1.3, "outer_atoms_move_out_from_slab_middle_A": {"Cu": -0.12, "O": -0.03}}, "ground_state": {"method": "r²SCAN", "program": "dft", "energy_above_hull_meV_per_atom": 21, "magnetic_order": "none"}, "run_times": {"this_property": ["The learned potential PET-OMat, first guess at the structure, which DFT may not use (8 atoms): 9 s on 4 vCPUs (AMD EPYC).", "The learned potential PET-OMat, screening and relaxations of candidate slabs, 3 runs (at most 128 atoms): from 95 s (1 face) to 9.0 min (13 faces) on 16 vCPUs, summing to 12 min.", "r²SCAN relaxation in a fixed cell, 7 runs (cell with vacuum): from 21 s (32 atoms, 14 k-points, 4 steps) to 1.9 min (96 atoms, 18 k-points, 4 steps) on 16 vCPUs, summing to 6.2 min.", "r²SCAN single point, 9 runs: from 14 s (32 atoms, 10 k-points, cell with vacuum) to 3.2 min (96 atoms, 45 k-points, cell with vacuum) on 16 vCPUs (AMD EPYC), summing to 9.4 min.", "r²SCAN single point, 3 runs: from 10 s (8 atoms, 324 k-points) to 38 s (32 atoms, 10 k-points, cell with vacuum) on 4 vCPUs (AMD EPYC), summing to 62 s.", "r²SCAN single point with band energies, 3 runs (cell with vacuum): from 40 s (48 atoms, 27 k-points, bands at 23 k-points) to 4.8 min (96 atoms, 45 k-points, bands at 17 k-points) on 16 vCPUs (AMD EPYC), summing to 6.6 min.", "r²SCAN single point with band energies, 2 runs (8 atoms, bands at 1 k-point): 5 s (192 k-points) and 5 s (243 k-points) on 4 vCPUs (AMD EPYC).", "HSE06 single point with band energies (8 atoms, 192 k-points, bands at 2 k-points): 13 s on 16 vCPUs (AMD EPYC).", "HSE06 single point, 3 runs (cell with vacuum): from 65 s (32 atoms, 10 k-points) to 10 min (64 atoms, 8 k-points) on 16 vCPUs (AMD EPYC), summing to 12 min.", "Together these used 13 vCPU-hours.", "These runs were for 3 cuts of its faces together."]}}